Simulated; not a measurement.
{"fragment": "CH3", "formula": "CH3", "covered_by": "CH2CHCH2*, 3 in the cell, or 3.2 a nm²", "face": "NiAl(110)", "about": "Part of a network of reactions for the thermal atomic layer deposition of NiAl on itself. The slab was cut from the crystal at rev-vdW-DF2's lattice (a = 2.881 Å), and is 6.2 Å thick, with its lowest 50% of atoms held and Al and Ni outermost. In rev-vdW-DF2 it had the lowest surface energy of 8 endings of 5 low-index faces that aren't polar, each in its smallest cell, at chemical potentials midway between those of the film's equilibria with its two neighbouring solids. In rev-vdW-DF2's tests of this slab with Cl, CO and an adatom, a finer k-mesh than the energies' moved an energy of adsorption by up to 0.02 eV (1.2%), a wider cell (where the site was the same) by 0.01 eV (1.1%), and more held layers by 0.04 eV (2.9%), where the percentages are of those energies' mean size.", "method": "Plane-wave PAW DFT in our DFT code. rev-vdW-DF2 made the structures and vibrations, from starts that learned potentials proposed, and r²SCAN+rVV10, optB88-vdW and RPBE are single points on those structures. optB88-vdW is close kin to rev-vdW-DF2, so their agreement shows little. RPBE has no dispersion, so it binds large fragments too weakly, to the slab and to each other. A star marks what is adsorbed. Energies are electronic, with no zero-point energy unless they say so. PET-MAD ran with D3 dispersion. The slab is Al32Ni32, with its lowest 32 atoms held, in a cell of 0.94 nm² by 22.5 Å, with a dipole correction. Its k-mesh is 2×2 shifted for structures and 3×3 for energies, which are extrapolated from a Gaussian smearing of 0.2 eV. Each energy had a search for lower electronic states. rev-vdW-DF2's also tested for a magnet, and the other methods have spin only where it found one. In a bond or a structure the slab's atoms are marked (s) and the layer's (l), and z is from the slab's highest atom under the layer alone. Atoms count as bonded within 1.22 times the sum of their covalent radii plus 0.1 Å, and hollows of different stacking aren't told apart. Wavenumbers are with the slab held still, so by the reduced mass the stretch of a bond to one of its atoms is too low, by up to about half where that atom is much the lighter. The layer is held still too, so the stretch of a heavy atom's bond to one of its light atoms can be several times too low. The layer's copies are spectators, and whatever the equation names is added to them. Every structure has that same count, which stay whole on the slab but are arranged anew, and its energy is taken against the layer alone, as its own search arranged it, which needn't be the lowest way. What is added can squeeze the spectators into the rest of a small cell, which can cost more than on a wide face at this coverage. Only a metal atom that is added, bare or in a complex, may bond to spectators, and not if one of its ligands is their like. Any other bond to one counts as another species, and so as another step. Whether such a layer would form, or last at a process's temperature, isn't tested here.", "the_layer_alone_in_rev-vdW-DF2": {"copies_by_their_bonds": {"C to 1 Ni (×3)": 2, "C to 1 Al; C to 1 Ni (×2)": 1}}, "known_errors": ["Against 9 binding energies of H, O and small molecules on Ru, Rh and Ir, derived from measurements, the mean absolute error was 0.33 eV (29% of the mean size) in rev-vdW-DF2, 0.49 (43%) in r²SCAN+rVV10, 0.33 (29%) in optB88-vdW and 0.29 (25%) in RPBE. In rev-vdW-DF2, all of them were too strong. RPBE's error is mostly that of NH₃ and two alkanes, which it binds too weakly or not at all. In rev-vdW-DF2, 7 differences between them of over 0.2 eV (0.61 on average) were 25% off, and 100% had the right sign. So rev-vdW-DF2 missed our pass mark (0.2 eV and 25%, with differences under 50% off and 85% right in sign). Trends between faces are barely tested. No measured case had a halogen, a precursor or a large ligand, or was on Mo or a compound.", "That check is of clean faces. Among spectators only two values were checked, water's binding among O on Ru and CO's barrier to burning among O on Rh (with 0.44 of a layer, against the measured 0.5), and the mean absolute error was 0.18 eV (20% of the mean size) in rev-vdW-DF2, 0.33 (37%) in r²SCAN+rVV10, 0.18 (21%) in optB88-vdW and 0.27 (30%) in RPBE. These are too few for a pass.", "A lower arrangement may exist. A fragment that is no step's reactant has seldom had such a start.", "Of 161 random states and tops on covered faces, a search twice as long from another seed found one lower by over 0.1 eV for 29 (18%), by 1.12 eV at most, and only a higher one for 25. It found one for 1 of the 2 that had none.", "In 14 random cases with no spin in the narrower cells, VASP's r²SCAN+rVV10 gave the saddles' heights over their two ends within 0.008 eV of this program's on average (1.0% of their mean size), and 0.04 eV at worst."], "search": "The learned potential PET-MAD relaxed 72 starts, and then 32 changes to the lowest. Some were set aside, as a spectator broke up (10 starts); it bonded to a spectator (6 starts). Another learned potential relaxed the lowest again. DFT relaxed 5 of the proposed structures.", "reaction": "CH3(g) → CH3*", "its_energy_eV": {"covered": {"rev-vdW-DF2": -1.68, "r²SCAN+rVV10": -1.63, "optB88-vdW": -1.66, "RPBE": -1.03, "range": "0.65 eV, 43% of their mean size (0.05 eV without RPBE)", "signs": "agree"}, "clean": {"rev-vdW-DF2": -1.69, "r²SCAN+rVV10": -1.69, "optB88-vdW": -1.59, "RPBE": -1.12}}, "rise_from_the_clean_face_eV": {"rev-vdW-DF2": 0.0, "r²SCAN+rVV10": 0.06, "optB88-vdW": -0.07, "RPBE": 0.09, "range": "0.16 eV, of values near zero (0.13 eV without RPBE)", "signs": "differ"}, "in_rev-vdW-DF2": {"bonded": "C to 1 Al and 2 Ni", "bonded_on_the_clean_face": "C to 1 Al and 2 Ni", "bonds_to_the_slab_Å": {"C1–Al(s)": [2.19], "C1–Ni(s)": [2.27, 2.28]}, "own_bonds_Å": {"C1–H2": 1.11, "C1–H3": 1.11, "C1–H4": 1.11}, "bader_charge_e": -0.59, "bader_charges_e": {"C1": -0.63, "H2": 0.02, "H3": 0.01, "H4": 0.02}, "work_function_eV": {"the_layer_alone": 3.77, "with_it": 3.63}, "wavenumbers_cm-1": "181 230 318 415 496 526 1151 1330 1357 2794 2841 2927", "to_the_nearest_spectators_Å": ["H2–H(l) 2.21", "H2–H(l) 2.41", "H3–H(l) 2.72"], "structure_Å": "C1 0.00 0.00 1.47; H2 -0.72 0.58 2.07; H3 -0.07 -1.05 1.84; H4 1.00 0.38 1.78; Al(s) -1.21 0.82 -0.16; Ni(s) 1.32 0.70 -0.24; Ni(s) -0.27 -1.48 -0.25; H(l) -2.69 -0.40 2.28; H(l) -0.55 2.95 2.45; H(l) -0.61 -3.68 2.27"}, "run_times": ["a search for a fragment's layers with the learned potential PET-MAD (144 atoms): 3,710 s on 16 vCPUs (Intel Xeon).", "anneals by molecular dynamics, and relaxations with a learned potential, and not DFT (88 atoms): 107 s on one shared H100.", "relaxations with a learned potential, and not DFT, 2 runs (88 to 92 atoms): 1 to 2 s each on one shared H100.", "rev-vdW-DF2 relaxation of a slab in our DFT code, 10 runs (88 to 92 atoms): 68 to 320 s each on 16 vCPUs (AMD EPYC, Intel Xeon).", "rev-vdW-DF2 single point on a slab in our DFT code, with a search for lower electronic states, 5 runs (88 to 92 atoms): 17 to 304 s each on 16 vCPUs (AMD EPYC, Intel Xeon).", "a search for a fragment's poses with the learned potential PET-MAD (68 atoms): 103 s on 16 vCPUs (AMD EPYC).", "a search for a fragment's poses among spectators with the learned potential PET-MAD (92 atoms): 238 s on 16 vCPUs (Intel Xeon).", "r²SCAN+rVV10 single point on a slab in our DFT code, with a search for lower electronic states, 2 runs (88 to 92 atoms): 126 to 195 s each on 16 vCPUs (AMD EPYC, Intel Xeon).", "optB88-vdW single point on a slab in our DFT code, with a search for lower electronic states, 2 runs (88 to 92 atoms): 24 to 44 s each on 16 vCPUs (AMD EPYC, Intel Xeon).", "RPBE single point on a slab in our DFT code, with a search for lower electronic states, 2 runs (88 to 92 atoms): 37 to 48 s each on 16 vCPUs (AMD EPYC).", "rev-vdW-DF2 force constants of an adsorbate by finite differences in our DFT code (92 atoms): 376 s on 16 vCPUs (Intel Xeon)."]}